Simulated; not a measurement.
{"subject": "A step of wet etching: the Si–Ge bond of SiH₂(OH)–Ge(GeH₃)₃, attacked in water by HO₂⁻, as an oxidant, with 3 further water molecules", "context": "The cluster is a free molecule that stands for one site of SiGe, with no lattice to hold it. The etchant is met in the SC-1 clean. Clusters and etchants are crossed systematically, so this needn't be a workable etch, and one step's rate isn't a film's etch rate.", "cluster_smiles": "O[SiH2:1][Ge:2]([GeH3])([GeH3])[GeH3]", "etchant_smiles": "[O-:3][OH:4]", "numbered_atoms": "1 is the centre, 2 leaves it, and 3 or an atom like it attacks, and parts from 4. Protons on N, O, S and halogens are free to move, so the names are of the starting forms.", "total_charge": -1, "method": {"search": "A learned potential (OrbMol-v2), with a correction for the solvent that we fitted to DFT, searched at random for the complexes, intermediates and saddles, with protons passing directly or by way of the other molecules. It kept only paths on which the named etchant breaks the named bond, though a water may bind the centre too, and which leave the cluster's other bonds whole. So an attack by another of the molecules, on another bond or on a capping group may be faster. Most of that search ran on a quicker network that we taught to copy the potential, which then refined the lowest. All structures are closed shells, so no path by way of radicals, or of the solid's own electrons and holes, was searched.", "structures_and_vibrations": "B3LYP-D4 in PySCF, in a C-PCM continuum of water with SMD's radii (but at least 2 Å for metals), then converged the lowest candidates, followed each saddle downhill to both its ends by relaxations in short steps, and gave the vibrations, by differences of its forces. Its basis is def2-SVP on H to F, and def2-TZVP on heavier atoms without the main groups' f functions, with diffuse functions on N, chalcogens and halogens. Every structure, vibration and energy here is from DFT or beyond. ", "energies": "Final energies are single points by PySCF, in the def2-TZVPD basis with density fitting, in SMD's continuum of water at 25 °C, with SMD18's radii for Br and I and at least 2 Å for each metal. Elements past Kr have def2's scalar-relativistic core potentials, and there is no other relativity, no spin–orbit coupling and no counterpoise correction. The second continuum is C-PCM, with 1.2 times the van der Waals radii (1.32 Å for H, and at least 2.4 Å for metals) and no surface tensions. The values in a vacuum are on the same structures. There most ions with two or more negative charges don't bind their last electrons, which only the basis holds in.", "charges_and_bond_orders": "Charges, Wiberg's bond orders (both in intrinsic atomic orbitals) and frontier levels are ωB97M-V's in SMD. Atoms are numbered by their lines in that point's own structure, and angles are in degrees.", "free_energies": "A free energy adds to each method's energy the zero-point and thermal terms of a rigid rotor and harmonic oscillator, with Grimme's free-rotor entropy for soft modes, at 1 mol/L. Each state is the lowest arrangement that was found for it, with no symmetry number or entropy of conformers, so values are for one bond. Changes of conformer and of hydrogen bonds, the moves of protons away from an intermediate's centre or within the reactants' and products' complexes, and a metal's uptake of water are all taken to be fast.", "barriers_and_rates": "The barrier is the largest rise in free energy along the path, from the separate reactants, their complex, or any intermediate that is reached before that rise's top. B3LYP-D4, with estimated thermal terms, judges which minima off the path are so reached. But where such a minimum seemed deep enough to raise the barrier, and its way in lay within about 30 kJ/mol of that top, ωB97M-V at 25 °C settles it for all methods. Every method's barrier is along the path that is lowest by ωB97M-V, which needn't be its own lowest. Rates are Eyring's, with no tunnelling or recrossing. The continuum is that of pure water at 25 °C at every temperature, which is a rough stand-in for a hot or concentrated bath, and its own entropy is counted in the energy. Bringing molecules together costs a gas's entropy here, so a barrier from the separate reactants probably grows too fast with temperature, by roughly 15 kJ/mol in 100 K, and these rates give no reliable activation energy."}, "known_errors": "These calculations missed their check against measurements, in every method. On 31 measured rates of molecules in water, ωB97M-V's barriers are 13 kJ/mol (17%) off on average, which is over a hundredfold in rate. It orders 49 of 53 clearly different pairs of molecules' rates rightly, but its differences are about as far off as the measured ones are large. Against 19 etch rates of Si, Ge and their compounds, each taken as one site's barrier, it's 27 kJ/mol (30%) off, and orders only 16 of 21 clear pairs rightly, so it doesn't predict selectivities. Its 22 activation energies are 30 kJ/mol (51%) too low on average. No molecule tested an oxidation, fluoride's attack on Si, or any bond of Si or Ge but Si–O, and nothing tested HfO₂, ZrO₂, a low-k film or any III–V compound but AlN. For bonds of Ge, ωB97M-V rightly makes SiGe slower than Si in TMAH, but with a barrier 40 kJ/mol (46%) too high. That of Ge in H₂O₂ is 57 (83%) too high, which wrongly makes it slower than Si there, though it really etches far faster. In our oxidations by peroxides, ωB97M-V is on average 14 kJ/mol (about 12% of the barrier) above CCSD(T) at 100 highest saddles whose O–O is over 1.7 Å, by up to 49, but on average level with it at 292 shorter ones. So a barrier with a long O–O is probably too high, and its choice between two mechanisms with unlike O–O lengths is unreliable. The products' complex is the lowest oxidised form that was found, which may lie further steps beyond the last saddle. In our own tests, three new searches in place of the one, with an earlier and less thorough way of following them up, moved 102 barriers by 4 kJ/mol (6%) on average, 13 of them by over 10, and by at most 26. Converging and vibrating the structures again in a triple-zeta basis on every atom moved 21 smaller cases' barriers by 1.2 kJ/mol (1.4%) on average, and by at most 4. The forces leave out the grid's response. Adding it, on a finer grid, moved 34 structures' free energies by 0.3 kJ/mol on average (0.4% of a typical barrier), and by at most 3.", "separate_reactants": {"about": "The zero of every level is the cluster alone at 1 mol/L, and the etchant together with its waters at 1 mol/L, each in the continuum. The etchant's waters are arranged as in a further search, for forms with fewer hydrogen bonds, whose softer vibrations lower the free energy. ", "cluster": {"centre": "Si2", "centre's_charge": 0.93, "centre's_neighbours": [{"atoms": "Si2–Ge3", "group": "Ge(Ge)(Ge)(Ge), which leaves", "length_ang": 2.387, "bond_order": 0.94, "charge": -0.2}, {"atoms": "Si2–O1", "group": "OH", "length_ang": 1.671, "bond_order": 0.75, "charge": -0.91, "hydrogen_bonds_accepted": 0, "angle_from_the_leaving_atom": 111}, {"atoms": "Si2–H8", "group": "H", "length_ang": 1.483, "bond_order": 0.93, "charge": -0.15, "angle_from_the_leaving_atom": 112}, {"atoms": "Si2–H9", "group": "H", "length_ang": 1.49, "bond_order": 0.9, "charge": -0.18, "angle_from_the_leaving_atom": 110}], "highest_filled_eV": -9.158, "lowest_empty_eV": 0.782, "imaginary_modes_counted_as_real_per_cm": ["22i"]}, "etchant_with_its_waters": {"molecules": "HO₂⁻ + 3 H₂O", "highest_filled_eV": -8.871, "imaginary_modes_counted_as_real_per_cm": ["54i"]}}, "mechanism": "oxidation in several steps", "lowest_path_found": [{"point": "the reactants' complex", "molecules": "Ge₄SiH₁₁O⁻ + H₂O₂ + 3 H₂O", "free_energy_at_25_C_kJ_per_mol": {"ωB97M-V": 6.3, "PBE0-D3(BJ)": 1.8, "r²SCAN-D4": -1.1, "LC-ωPBE-D3(BJ)": 10.8, "ωB97M-V in C-PCM": -1.0}, "energy_without_thermal_terms_by_ωB97M-V_kJ_per_mol": -72.9, "centre": "Si2", "centre's_charge": 0.94, "centre's_neighbours": [{"atoms": "Si2–Ge3", "group": "Ge(Ge)(Ge)(Ge), which leaves", "length_ang": 2.403, "bond_order": 0.9, "charge": -0.21}, {"atoms": "Si2–O1", "group": "O", "length_ang": 1.613, "bond_order": 0.9, "charge": -1.02, "hydrogen_bonds_accepted": 3, "angle_from_the_leaving_atom": 111}, {"atoms": "Si2–H13", "group": "H", "length_ang": 1.497, "bond_order": 0.88, "charge": -0.19, "angle_from_the_leaving_atom": 108}, {"atoms": "Si2–H14", "group": "H", "length_ang": 1.498, "bond_order": 0.88, "charge": -0.2, "angle_from_the_leaving_atom": 107}]}, {"point": "saddle 1", "what": "Between the two ends of its descents, Si2–O7 forms.", "unstable_mode_per_cm": "75i", "that_mode_mostly_changes": ["Si2–O7"], "free_energy_at_25_C_kJ_per_mol": {"ωB97M-V": 33.5, "PBE0-D3(BJ)": 36.7, "r²SCAN-D4": 31.1, "LC-ωPBE-D3(BJ)": 42.1, "ωB97M-V in C-PCM": 28.1}, "energy_without_thermal_terms_by_ωB97M-V_kJ_per_mol": -49.2, "centre": "Si2", "centre's_charge": 0.95, "centre's_neighbours": [{"atoms": "Si2–Ge3", "group": "Ge(Ge)(Ge)(Ge), which leaves", "length_ang": 2.396, "bond_order": 0.9, "charge": -0.18}, {"atoms": "Si2–O1", "group": "OH", "length_ang": 1.673, "bond_order": 0.75, "charge": -0.92, "hydrogen_bonds_accepted": 0, "angle_from_the_leaving_atom": 119}, {"atoms": "Si2–O7", "group": "O(O)", "length_ang": 2.332, "bond_order": 0.19, "charge": -0.53, "hydrogen_bonds_accepted": 2, "angle_from_the_leaving_atom": 83}, {"atoms": "Si2–H13", "group": "H", "length_ang": 1.512, "bond_order": 0.84, "charge": -0.23, "angle_from_the_leaving_atom": 101}, {"atoms": "Si2–H14", "group": "H", "length_ang": 1.488, "bond_order": 0.87, "charge": -0.2, "angle_from_the_leaving_atom": 113}]}, {"point": "intermediate 1", "what": "an adduct", "molecules": "Ge₄SiH₁₃O₃⁻ + 3 H₂O", "free_energy_at_25_C_kJ_per_mol": {"ωB97M-V": 6.4, "PBE0-D3(BJ)": 7.1, "r²SCAN-D4": -0.4, "LC-ωPBE-D3(BJ)": 24.5, "ωB97M-V in C-PCM": -14.8}, "energy_without_thermal_terms_by_ωB97M-V_kJ_per_mol": -71.4, "centre": "Si2", "centre's_charge": 1.12, "centre's_neighbours": [{"atoms": "Si2–Ge3", "group": "Ge(Ge)(Ge)(Ge), which leaves", "length_ang": 2.618, "bond_order": 0.61, "charge": -0.27}, {"atoms": "Si2–O1", "group": "OH", "length_ang": 1.696, "bond_order": 0.68, "charge": -0.88, "hydrogen_bonds_accepted": 1, "angle_from_the_leaving_atom": 91}, {"atoms": "Si2–O8", "group": "O(O)", "length_ang": 1.796, "bond_order": 0.5, "charge": -0.55, "hydrogen_bonds_accepted": 1, "angle_from_the_leaving_atom": 173}, {"atoms": "Si2–H13", "group": "H", "length_ang": 1.491, "bond_order": 0.83, "charge": -0.21, "angle_from_the_leaving_atom": 88}, {"atoms": "Si2–H14", "group": "H", "length_ang": 1.487, "bond_order": 0.85, "charge": -0.22, "angle_from_the_leaving_atom": 89}], "imaginary_modes_counted_as_real_per_cm": ["5i"]}, {"point": "saddle 2", "what": "Between the two ends of its descents, Ge3–O7 forms, Si2–Ge3 breaks, O7–O8 breaks and H12 moves from O1 to O8.", "unstable_mode_per_cm": "387i", "that_mode_mostly_changes": ["O7–O8", "Ge3–O7"], "free_energy_at_25_C_kJ_per_mol": {"ωB97M-V": 25.5, "PBE0-D3(BJ)": 18.0, "r²SCAN-D4": -11.3, "LC-ωPBE-D3(BJ)": 57.5, "ωB97M-V in C-PCM": 9.8}, "energy_without_thermal_terms_by_ωB97M-V_kJ_per_mol": -55.7, "centre": "Si2", "centre's_charge": 1.14, "centre's_neighbours": [{"atoms": "Si2–Ge3", "group": "Ge(Ge)(Ge)(Ge), which leaves", "length_ang": 2.636, "bond_order": 0.54, "charge": -0.2}, {"atoms": "Si2–O1", "group": "OH", "length_ang": 1.72, "bond_order": 0.61, "charge": -0.91, "hydrogen_bonds_accepted": 1, "angle_from_the_leaving_atom": 166}, {"atoms": "Si2–O7", "group": "O(O)", "length_ang": 1.724, "bond_order": 0.62, "charge": -0.57, "hydrogen_bonds_accepted": 1, "angle_from_the_leaving_atom": 73}, {"atoms": "Si2–H13", "group": "H", "length_ang": 1.487, "bond_order": 0.86, "charge": -0.21, "angle_from_the_leaving_atom": 90}, {"atoms": "Si2–H14", "group": "H", "length_ang": 1.493, "bond_order": 0.84, "charge": -0.22, "angle_from_the_leaving_atom": 85}], "other_changing_bonds": [{"atoms": "Ge3–O7", "length_ang": 2.691, "bond_order": 0.13}, {"atoms": "O7–O8", "length_ang": 1.616, "bond_order": 0.84}]}, {"point": "the products' complex", "molecules": "Ge₄SiH₁₁O₂⁻ + 4 H₂O", "free_energy_at_25_C_kJ_per_mol": {"ωB97M-V": -432.5, "PBE0-D3(BJ)": -413.7, "r²SCAN-D4": -425.7, "LC-ωPBE-D3(BJ)": -423.3, "ωB97M-V in C-PCM": -427.0}, "energy_without_thermal_terms_by_ωB97M-V_kJ_per_mol": -510.8, "centre": "Si2", "centre's_charge": 1.32, "centre's_neighbours": [{"atoms": "Si2–Ge3", "group": "Ge(Ge)(Ge)(Ge)(O), which leaves", "length_ang": 3.181, "bond_order": 0, "charge": 0.43}, {"atoms": "Si2–O1", "group": "O", "length_ang": 1.603, "bond_order": 0.92, "charge": -1.04, "hydrogen_bonds_accepted": 3}, {"atoms": "Si2–O7", "group": "O(Ge)", "length_ang": 1.662, "bond_order": 0.72, "charge": -0.96, "hydrogen_bonds_accepted": 1}, {"atoms": "Si2–H13", "group": "H", "length_ang": 1.495, "bond_order": 0.84, "charge": -0.24}, {"atoms": "Si2–H14", "group": "H", "length_ang": 1.492, "bond_order": 0.85, "charge": -0.23}]}], "barrier": {"at_25_C_kJ_per_mol": {"ωB97M-V": 33.5, "PBE0-D3(BJ)": 36.7, "r²SCAN-D4": 32.2, "LC-ωPBE-D3(BJ)": 57.5, "ωB97M-V in C-PCM": 29.1}, "range_over_the_methods_kJ_per_mol": 28.4, "that_range_as_percent_of_ωB97M-V's_barrier": 85, "by_ωB97M-V_it_runs": "from the separate reactants to saddle 1", "its_parts_by_ωB97M-V_kJ_per_mol": {"energy_in_a_vacuum": -131.6, "the_continuum": 82.4, "zero_point_energy": 16.9, "thermal_enthalpy": -6.2, "minus_T_times_entropy": 72.1}, "the_same_rise_by_the_structures'_B3LYP-D4_kJ_per_mol": 46.1}, "rates": [{"celsius": 25, "barrier_by_ωB97M-V_kJ_per_mol": 33.5, "log10_of_the_rate_per_second_with_1_mol_per_L_of_etchant": {"ωB97M-V": 6.9, "PBE0-D3(BJ)": 6.4, "r²SCAN-D4": 7.1, "LC-ωPBE-D3(BJ)": 2.7, "ωB97M-V in C-PCM": 7.7}, "log10_of_the_dilute_rate_constant_from_the_separate_reactants_by_ωB97M-V_L_per_mol_s": 6.9}, {"celsius": 80, "barrier_by_ωB97M-V_kJ_per_mol": 46.1, "log10_of_the_rate_per_second_with_1_mol_per_L_of_etchant": {"ωB97M-V": 6.1, "PBE0-D3(BJ)": 5.6, "r²SCAN-D4": 6.4, "LC-ωPBE-D3(BJ)": 2.5, "ωB97M-V in C-PCM": 6.9}}], "net_reaction": {"about": "That bond's reaction with the neutral reagent, between separate molecules in the continuum with no explicit water, each at 1 mol/L but for water, which is pure. The path's own products may differ from these, as by taking up water. Against eight measured equilibria, ωB97M-V's net reactions are 28 kJ/mol (109%) too favourable for the four in which HF replaces a borate's OH, and 6 (47%) off on average for the rest.", "smiles": "OO + O[SiH2][Ge]([GeH3])([GeH3])[GeH3] >> O + O[SiH2][O][Ge]([GeH3])([GeH3])[GeH3]", "free_energy_at_25_C_kJ_per_mol": {"ωB97M-V": -440.3, "PBE0-D3(BJ)": -417.8, "r²SCAN-D4": -431.0, "LC-ωPBE-D3(BJ)": -431.6, "ωB97M-V in C-PCM": -436.7}, "energy_without_thermal_terms_by_ωB97M-V_kJ_per_mol": -455.7}, "other_saddles_or_held_points": {"about": "These are the structures' own B3LYP-D4 energies, with no thermal terms, above the reactants' complex. None is on the paths above.", "list": [{"between": ["the products' complex", "an intermediate with the bond broken and a new group on the centre"], "is_a_saddle": true, "energy_kJ_per_mol": 23.4, "changing_bonds_ang": ["Ge–O 2.75", "O–O 1.63"]}, {"between": ["the products' complex", "an intermediate with the bond broken and a new group on the centre"], "is_a_saddle": true, "energy_kJ_per_mol": 30.0, "changing_bonds_ang": ["Ge–O 2.74", "O–O 1.61"]}, {"between": ["the reactants' complex", "an adduct"], "is_a_saddle": true, "energy_kJ_per_mol": 61.2, "changing_bonds_ang": ["Si–O 2.30", "O–H 1.25", "O–H 1.17"]}]}, "starts_in_the_search": 8166, "series": ["SiH₂(OH) bound to a larger piece of Si or SiGe, in which what changes is the group that leaves", "SiH₂(OH)–Ge(GeH₃)₃ with each etchant"], "structures_ang": {"the separate cluster": ["O -2.605 1.214 1.399", "Si -1.359 1.763 0.431", "Ge 0.138 -0.005 -0.145", "Ge 2.057 0.851 -1.386", "Ge 0.917 -1.064 1.913", "Ge -1.020 -1.677 -1.494", "H -2.370 0.685 2.178", "H -2.038 2.332 -0.759", "H -0.616 2.856 1.118", "H 1.610 1.502 -2.712", "H 2.820 1.908 -0.560", "H 3.032 -0.299 -1.718", "H 1.787 -2.298 1.595", "H -0.278 -1.527 2.774", "H 1.761 -0.081 2.753", "H -0.072 -2.844 -1.841", "H -1.530 -1.062 -2.815", "H -2.233 -2.254 -0.732"], "the reactants' complex": ["O -0.713 -1.612 -0.032", "Si 0.675 -1.658 -0.854", "Ge 1.810 0.457 -0.729", "Ge 3.484 0.724 -2.486", "Ge 2.949 0.799 1.403", "Ge 0.197 2.275 -0.965", "O -2.712 -0.278 -1.047", "O -3.831 -0.669 -0.218", "O -3.227 0.859 1.907", "O -0.843 -0.347 2.263", "O -2.751 -3.274 0.454", "H -1.932 -0.806 -0.661", "H 1.617 -2.709 -0.353", "H 0.472 -1.951 -2.309", "H 2.845 0.619 -3.889", "H 4.183 2.100 -2.392", "H 4.581 -0.361 -2.393", "H 1.944 0.934 2.571", "H 3.890 -0.380 1.738", "H 3.802 2.088 1.386", "H 0.904 3.648 -1.030", "H -0.784 2.313 0.227", "H -0.639 2.122 -2.256", "H -3.704 -0.099 0.593", "H -2.335 0.462 2.107", "H -3.766 0.686 2.694", "H -0.748 -0.834 1.384", "H -0.077 0.245 2.307", "H -1.896 -2.794 0.284", "H -3.396 -2.559 0.297"], "saddle 1": ["O -1.134 -1.927 -2.164", "Si 0.295 -1.261 -1.605", "Ge 0.749 -1.249 0.748", "Ge 2.175 -3.135 1.370", "Ge 1.970 0.767 1.406", "Ge -1.243 -1.419 2.144", "O -1.142 0.486 -1.042", "O -2.546 0.092 -1.087", "O -0.891 2.206 -3.027", "O -1.210 2.437 0.750", "O 0.015 4.101 -1.150", "H -1.912 -1.386 -1.910", "H 1.208 -2.373 -2.070", "H 0.883 -0.095 -2.317", "H 3.518 -3.104 0.601", "H 2.518 -3.136 2.879", "H 1.502 -4.493 1.055", "H 2.139 1.742 0.219", "H 3.385 0.416 1.924", "H 1.247 1.536 2.538", "H -1.862 -2.834 2.072", "H -0.910 -1.130 3.625", "H -2.349 -0.419 1.729", "H -2.740 -0.134 -0.158", "H -0.993 1.516 -2.300", "H -0.215 1.843 -3.618", "H -1.147 1.657 0.121", "H -0.730 2.164 1.546", "H -0.231 3.518 -1.902", "H -0.348 3.613 -0.377"], "intermediate 1": ["O 0.980 0.035 -0.714", "Si 0.141 0.808 0.542", "Ge -2.162 0.099 -0.480", "Ge -4.090 1.167 0.607", "Ge -2.809 -2.272 -0.410", "Ge -2.576 0.629 -2.847", "O 2.523 2.156 0.738", "O 1.659 1.204 1.419", "O 3.153 -0.605 2.741", "O 3.686 0.365 -0.953", "O 4.897 -1.396 0.808", "H 0.437 -0.288 -1.446", "H -0.238 0.066 1.778", "H -0.247 2.230 0.341", "H -4.172 0.834 2.121", "H -5.465 0.762 0.012", "H -4.031 2.715 0.520", "H -1.853 -3.162 -1.250", "H -2.760 -2.853 1.029", "H -4.238 -2.580 -0.936", "H -2.413 2.143 -3.148", "H -1.568 -0.091 -3.783", "H -3.985 0.247 -3.378", "H 3.065 1.571 0.143", "H 3.567 -0.135 3.480", "H 2.602 0.079 2.273", "H 4.137 -0.306 -0.389", "H 2.746 0.075 -0.996", "H 4.293 -1.167 1.561", "H 4.722 -2.330 0.617"], "saddle 2": ["O 1.669 -2.564 -0.250", "Si 0.224 -1.637 -0.361", "Ge -1.624 0.241 -0.314", "Ge -1.843 1.396 1.841", "Ge -3.720 -1.045 -0.437", "Ge -1.937 2.001 -1.988", "O 0.899 -0.241 -1.115", "O 2.361 -0.478 -1.761", "O 3.817 0.494 0.422", "O 3.116 -1.751 1.922", "O 1.572 2.122 0.209", "H 2.294 -2.313 -0.956", "H -0.614 -2.450 -1.282", "H -0.149 -1.847 1.069", "H -1.773 0.406 3.032", "H -3.171 2.181 2.005", "H -0.710 2.430 2.085", "H -3.971 -1.594 -1.865", "H -4.986 -0.238 -0.049", "H -3.690 -2.281 0.499", "H -1.926 1.421 -3.426", "H -3.270 2.783 -1.847", "H -0.805 3.057 -1.936", "H 2.925 -0.122 -1.027", "H 3.102 1.151 0.572", "H 3.616 -0.254 1.031", "H 3.847 -2.365 2.089", "H 2.607 -2.150 1.172", "H 1.200 1.336 -0.251", "H 0.940 2.309 0.920"], "the products' complex": ["O -1.950 -0.035 -0.883", "Si -0.790 0.846 -1.552", "Ge 1.771 0.030 0.149", "Ge 3.607 1.549 0.678", "Ge 2.374 -1.581 -1.594", "Ge 0.862 -1.068 2.138", "O 0.477 1.162 -0.524", "O -4.491 0.219 -1.620", "O -2.576 0.484 1.634", "O -0.661 2.548 1.662", "O -1.697 -2.677 -0.947", "H -2.229 -0.256 2.154", "H -0.213 0.164 -2.749", "H -1.273 2.196 -1.964", "H 4.118 2.242 -0.602", "H 3.132 2.631 1.669", "H 4.771 0.766 1.317", "H 2.783 -0.864 -2.896", "H 1.217 -2.552 -1.908", "H 3.574 -2.405 -1.083", "H 1.900 -2.091 2.647", "H 0.590 -0.047 3.260", "H -0.447 -1.815 1.818", "H -4.932 0.615 -0.854", "H -1.779 -1.677 -0.923", "H -2.337 0.260 0.682", "H -1.370 1.878 1.787", "H -0.154 2.177 0.909", "H -0.748 -2.836 -1.059", "H -3.531 0.138 -1.346"]}, "run_times": ["search by a learned potential (OrbMol-v2) plus a model of solvation (30 atoms): 847 s on 32 vCPUs (AMD EPYC).", "convergence of saddles, with the descents to their ends, by B3LYP-D4 in C-PCM water, in PySCF, 10 runs (30 atoms): 123 to 1,995 s each on 16 vCPUs (AMD EPYC, Intel Xeon).", "relaxation of the lowest candidates by B3LYP-D4 in C-PCM water, in PySCF, 4 runs (30 atoms): 760 to 1,303 s each on 16 vCPUs (AMD EPYC, Intel Xeon).", "vibrations by B3LYP-D4 in C-PCM water, in PySCF, 5 runs (30 atoms): 1,096 to 1,605 s each on 32 vCPUs (AMD EPYC, Intel Xeon).", "search by a learned potential (OrbMol-v2) plus a model of solvation, 3 runs (12 to 19 atoms): 168 to 329 s each on 16 vCPUs (AMD EPYC).", "relaxation of the lowest candidates by B3LYP-D4 in C-PCM water, in PySCF, 2 runs (18 to 19 atoms): 351 to 490 s each on 8 vCPUs (AMD EPYC, Intel Xeon).", "vibrations by B3LYP-D4 in C-PCM water, in PySCF, 2 runs (18 to 19 atoms): 537 to 645 s each on 16 vCPUs (AMD EPYC, Intel Xeon).", "relaxation of the lowest candidates by B3LYP-D4 in C-PCM water, in PySCF, 3 runs (3 to 12 atoms): 17 to 139 s each on 4 vCPUs (AMD EPYC).", "vibrations by B3LYP-D4 in C-PCM water, in PySCF, 3 runs (3 to 12 atoms): 7 to 170 s each on 4 vCPUs (AMD EPYC).", "search by a learned potential (OrbMol-v2) plus a model of solvation, 2 runs (3 to 4 atoms): 10 to 60 s each on 4 vCPUs (AMD EPYC).", "def2-TZVPD single points in PySCF, in four functionals in SMD water, and in ωB97M-V also in C-PCM and a vacuum, 5 runs (30 atoms): 771 to 1,494 s each on 8 vCPUs (AMD EPYC, Intel Xeon).", "def2-TZVPD single points in PySCF, in four functionals in SMD water, and in ωB97M-V also in C-PCM and a vacuum, 5 runs (3 to 19 atoms): 18 to 554 s each on 4 vCPUs (AMD EPYC, Intel Xeon)."]}